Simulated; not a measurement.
{"formula": "CaSnSiO5", "space_group": "C2/c", "property": "relaxed structure and ground state", "method": {"name": "vdW-DF-cx", "program": "VASP 6.6.1", "in_general": "The crystal is relaxed with density functional theory in VASP, a plane-wave PAW code, using vdW-DF-cx, a nonlocal van der Waals functional, with spin. DFT starts from a learned potential's guess (PET-MAD or PET-OMat) where that lies near the starting structure, and from the starting structure too where the guess goes far. A few collinear magnetic orders are tried wherever a moment survives, and the relaxation keeps the starting symmetry unless such an order lowers it. All this is at 0 K, for perfectly ordered crystals, without zero-point energy, spin–orbit coupling or a Hubbard U. VASP gives the energies, forces and stresses, and our own optimiser moves the atoms and the cell, with the stress corrected for the finite cutoff."}, "structure": {"cell": {"a": 6.68, "b": 8.937, "c": 7.153, "beta": 113.3}, "sites": [["Ca", "4e", 0, 0.339, 0.25], ["Sn", "4a", 0, 0, 0], ["Si", "4e", 0, 0.6821, 0.25], ["O", "4e", 0, 0.0907, 0.25], ["O", "8f", 0.1139, 0.2122, 0.6295], ["O", "8f", 0.1733, 0.4329, 0.9171]], "relaxed_in": "vdW-DF-cx", "starting_structure": "a measured one from the Crystallography Open Database", "before_relaxation": {"space_group": "C2/c", "cell": {"a": 6.668, "b": 8.89, "c": 7.152, "beta": 113.36}, "sites": [["Ca", "4e", 0, 0.3372, 0.25], ["Sn", "4a", 0, 0, 0], ["Si", "4e", 0, 0.6815, 0.25], ["O", "4e", 0, 0.087, 0.25], ["O", "8f", 0.112, 0.2116, 0.63], ["O", "8f", 0.176, 0.4321, 0.9147]]}}, "values": {"volume_Å3_per_atom": 12.26, "density_g_per_cm3": 4.52, "formation_energy_eV_per_atom": -2.621, "band_gap_eV": 3.5, "least_direct_gap_eV": 3.53, "magnetic_order": "none"}, "measured": ["Measured at an unlisted temperature: a = 6.668 Å, b = 8.890 Å, c = 7.152 Å and β = 113.36° (Rath et al., American Mineralogist 88, 293, 2003; COD 9002892). The relaxed volume is 0.8% larger. In the measured cell, the relaxed fractional coordinates put every atom within 0.04 Å of its measured place."], "notes_on_the_results": {"notes": ["Relaxed CaSnSiO₅: space group C2/c, 16 atoms in the primitive cell, 12.26 Å³ per atom, 4.52 g/cm³", "Neighbours: Ca has 9 O (5 at 2.22 to 2.42, 2 at 2.76 and 2 at 3.15 Å) and 1 Si at 3.07 Å [4 more O at 3.76 to 3.86 Å]. Sn has 6 O (2 at 1.96, 2 at 2.11 and 2 at 2.12 Å) [SnO₆ octahedron, angles 84 to 96°]. Si has 4 O at 1.65 Å [SiO₄ tetrahedron, angles 103 to 113°]. O1 has 2 Sn at 1.96 Å (131° apart) and 1 Ca at 2.22 Å. O2 has 1 Si at 1.65 Å, 1 Sn at 2.12 Å (Si–O–Sn 125°) and 2 Ca at 2.42 and 2.76 Å. O3 has 1 Si at 1.65 Å, 1 Sn at 2.11 Å (Si–O–Sn 137°) and 2 Ca at 2.41 and 3.15 Å. The shortest Sn–Si distance is 3.36 Å, Ca–Sn 3.42 Å, Sn–Sn 3.58 Å and Si–Si 4.00 Å.", "Formation energy: −2.621 eV per atom, from fcc Ca (space group Fm-3m), white Sn (space group I4_1/amd; vdW-DF-cx puts this form 56 meV per atom lower than grey Sn), Si (space group Fd-3m) and O₂ molecules.", "Magnetism: no moments survive from a start with parallel spins.", "Band gap (vdW-DF-cx): 3.50 eV, indirect, from the zone-boundary point k = (0.5, 0.5, 0) to Γ. The least direct gap is 3.53 eV, at Γ. Here k is in the reciprocal axes of the conventional cell."]}, "run_times": {"this_calculation": ["VASP, vdW-DF-cx single point, 2 runs (16 atoms): 53 s (24 k-points, spin-polarised, light settings) and 1.9 min (96 k-points) on 32 vCPUs.", "The learned potential PET-OMat, finite-difference Hessian to precondition DFT's relaxation (16 atoms): 13 s on 4 vCPUs (AMD EPYC).", "VASP, vdW-DF-cx relaxation (16 atoms, 24 k-points, 3 steps): 66 s on 32 vCPUs (AMD EPYC).", "VASP, vdW-DF-cx single point with band energies (16 atoms, 48 k-points, bands at 121 k-points): 4.0 min on 32 vCPUs (Intel Xeon).", "Together these used 4.2 vCPU-hours."]}}